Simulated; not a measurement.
{"formula": "BiRuSbO6", "space_group": "P-31c", "property": "effective masses", "method": {"name": "r²SCAN without spin–orbit coupling or phonons, as the bare bands' conductivity masses, averaged over each edge's carriers at 300 K", "program": "The DFT code and BoltzTraP2 26.3.1", "known_error": "We have no test on magnets or on bands as narrow as its electrons' and holes', whose masses depend strongly on the functional, and whose real carriers often hop as small polarons."}, "notes": ["A carrier's mass is the harmonic mean over directions.", "The distance to the next band is the least at one k-point, among the states within 0.1 eV of the edge.", "The moments are held in their order, which a real crystal may have lost at 300 K. Another order, even of nearly the same energy, can halve or double a heavy mass.", "Coordinates of k are in the reciprocal axes of the conventional cell.", "The remaining notes are on the crystal's structure and ground state.", "The ground state's two gaps alone don't show whether spin–orbit coupling has inverted the bands.", "With spin–orbit coupling a gap in r²SCAN is usually too narrow, unless the bands are inverted, so it needn't be nearer the real one than the gap without.", "The magnetic orders were compared without spin–orbit coupling, which is strong on Ru, and can change which is lowest.", "r²SCAN can choose the wrong magnetic order, or give one to a crystal that really has none."], "caution": "Some of these results are doubtful; see the notes after them.", "structure": {"cell": {"a": 5.279, "c": 9.874}, "sites": [["Bi", "2b", 0, 0, 0], ["Ru", "2c", "1/3", "2/3", 0.25], ["Sb", "2d", "2/3", "1/3", 0.25], ["O", "12i", 0.0002, 0.3682, 0.1401]], "relaxed_in": "r²SCAN", "starting_structure": "a calculated one from the Alexandria database"}, "values": {"electron_mass_mₑ": 7.8, "electron_masses_by_direction_mₑ": {"in the ab plane": 5.5, "along c": 43}, "electron_density_of_states_mass_mₑ": 9.5, "effective_density_of_conduction_states_at_300_K_per_cm3": 7.3e+20, "conduction_bottom_at": "near k = (0.66, −0.33, 0.05)", "distance_to_the_next_conduction_band_of_its_spin_eV": 0.18, "hole_mass_mₑ": 3.3, "hole_masses_by_direction_mₑ": {"in the ab plane": 2.3, "along c": 24}, "hole_density_of_states_mass_mₑ": 4.8, "effective_density_of_valence_states_at_300_K_per_cm3": 2.6e+20, "valence_top_at": "near k = (0.66, −0.33, 0.05)", "distance_to_the_next_valence_band_of_its_spin_eV": 0.62}, "ground_state": {"method": "r²SCAN", "program": "dft", "energy_above_hull_meV_per_atom": 69, "magnetic_order": "antiferromagnetic"}, "notes_on_the_results": {"notes": ["Spin–orbit coupling, which is left out, takes much of r²SCAN's gap, so the real masses may be far from these, and even several times lighter.", "The gap of these bands, 0.25 eV, is well under HSE06's, 1.75, but HSE06 can overstate the gaps of such compounds, so either may be the nearer.", "The real crystal may be a metal, without these band edges.", "The remaining notes are on the crystal's structure and ground state.", "Without a U, the gap in r²SCAN of a compound with moments on an open d shell can be several times too narrow."]}, "run_times": {"this_property": ["r²SCAN single point with band energies, 6 runs (18 atoms, 196 k-points, spin-polarised): from 21 s (bands at 2 k-points) to 75 s (bands at 320 k-points) on 16 vCPUs (AMD EPYC), summing to 4.3 min.", "BoltzTraP2, band interpolation and Boltzmann transport (18 atoms, 6 bands, 108 irreducible k-points): 10 s on 4 vCPUs (AMD EPYC).", "Together these used 70 vCPU-minutes."]}}